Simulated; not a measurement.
{"material": "PbHfO₃/BaZrO₃ on PbZrO₃(001)", "family": "junctions of perovskite oxides", "design": {"substrate": "PbZrO3", "face": "001", "first": "PbHfO3", "second": "BaZrO3"}, "junction": "PbHfO₃/BaZrO₃ on PbZrO₃(001)", "structure": "perovskite", "substrate": "PbZrO₃", "face": "(001)", "method": {"program": "dft", "version": "0.2.0 for most permittivities and relaxations of superlattices", "settings": "PAW at 520 eV. Each layer is relaxed in r²SCAN as a strained bulk crystal. Its band edges are those of a dielectric-dependent hybrid, which is PBE0 with its share of exact exchange set once to the inverse of the layer's electronic permittivity in r²SCAN. r²SCAN adds the shifts from a finer k-mesh and from spin–orbit coupling. The potentials at the atoms of an r²SCAN superlattice line up the two layers, whose middles are held while the interfaces relax, and the barriers are the mean of its two interfaces'."}, "check_against_measurements": {"summary": "The barrier for holes was compared with five measured junctions (Schafranek et al., 2011; Treske et al., 2015; Baniecki et al., 2017; Kim et al., 2019; Hoffmann et al., 2026), which are too few for a verdict. Two of the five are photoemission values that their authors think 0.3 and 0.4 eV too small, and two more junctions were left out since laboratories disagree. Its mean error was 0.58 eV in a value, more than the measured values' mean size of 0.34 eV, and 0.43 eV in a change between two junctions, which beats predicting no change (0.73 eV) only through one of the five. Two barriers calculated as 1.1 eV were measured as 0.16 and 0.30 eV, and one calculated as −0.54 eV as 0.15 eV. HSE06, which hadn't been chosen beforehand, did better on the same five, with 0.37 eV in a value and 0.16 eV in a change. The barrier for electrons did worse than predicting no change, with a mean error of 1.2 eV on six junctions, whose values were derived from valence offsets and gaps, or from tunnelling fits that their authors call underestimates (Kim et al., 2017 and 2019; Cho et al., 2021). Alloys and the gaps are unchecked.", "properties": {"barrier for holes": {"bar": "missed, with too few cases, an error in a change of 0.43 eV, against a bar of 0.35 and 0.73 for predicting no change, and an error in a value of 0.58 eV, against a bar of 0.17", "least_change_taken_as_resolved": "0.75 eV"}}, "failed": {"barrier for electrons": "an error in a change of 0.83 eV, against a bar of 0.13 and 0.27 for predicting no change"}}, "warnings": "An alloy is one small ordered cell, the interfaces are undoped, and the atoms don't vibrate. Whether a layer could be grown, or would relax its strain, separate or take another structure, is untested. Each bulk layer keeps a centre of inversion, so a ferroelectric is calculated unpolarised. The superlattice's free planes can polarise. In five junctions with a titanate, barring their moves in the plane changed the r²SCAN line-up by up to 0.05 eV. Relaxed in the DFT code's r²SCAN, eleven alloys' lattice constants lay from 0.1% below to 0.8% above the interpolated ones, so an alloy's strains can be out by that much. Two B cations in equal amounts are in rock-salt order, whose gap may be far from a random alloy's. The layers share an AO plane at one interface and a BO₂ plane at the other, and the barriers are the mean of the two. Those planes leave no charge even where the cations' valences differ, so any electron gas is left out.", "definitions": "The barrier for electrons is the second layer's conduction edge less the first's, and that for holes is the first's valence edge less the second's. Of the four methods, the last is the result, and the only one that the check against measurements speaks of. The substrate only sets the lattice in the plane. Strain is positive under tension, against a lattice that in an alloy is interpolated linearly between calculated ones.", "barriers_from_the_first_layer_into_the_second_eV": {"r²SCAN": {"electrons": 0.345, "holes": 0.552}, "HSE06": {"electrons": 0.457, "holes": 0.846}, "dielectric-dependent hybrid": {"electrons": 0.587, "holes": 1.057}, "that hybrid with spin–orbit coupling": {"electrons": 0.917, "holes": 1.047}}, "calculated_alignment": "straddling (type I)", "layers": [{"material": "PbHfO₃", "is_an_ordered_model_of_an_alloy": false, "strains_along_the_cell_vectors_in_the_plane_percent": [0.55, 0.55], "principal_strains_in_the_plane_percent": [0.55, 0.55], "strain_along_the_growth_percent": -0.58, "mean_bonds_A": {"Hf–O": 2.092}, "mean_B_O_B_angles_degrees": {"in the plane": 160.4, "across the plane": 158.3}, "electronic_permittivity_r2scan": 5.76, "share_of_exact_exchange": 0.174, "orbitals_of_the_edges_r2scan": {"valence": {"O 2p": 0.768, "Pb 6s": 0.222, "Pb 6p": 0.006}, "conduction": {"O 2s": 0.148, "O 2p": 0.057, "Hf 5s": 0.01, "Hf 6s": 0.005, "Hf 5d": 0.056, "Pb 6p": 0.724}}, "gap_eV": {"r²SCAN": 2.919, "HSE06": 3.487, "dielectric-dependent hybrid": 3.643, "that hybrid with spin–orbit coupling": 3.298}, "structure_before_relaxing_A": {"symbols": ["O", "O", "O", "O", "O", "O", "O", "O", "O", "O", "O", "O", "Hf", "Hf", "Hf", "Hf", "Pb", "Pb", "Pb", "Pb"], "cell": [[5.846, 0.0, 0.0], [0.0, 5.846, 0.0], [0.0, 0.0, 8.194967]], "positions": [[1.31535, 1.60765, -0.20488], [4.23835, 1.31535, 0.20488], [1.60765, 4.53065, -0.20488], [4.53065, 4.23835, 0.20488], [0.292292, 0.0, 2.048742], [2.630708, 2.923, 2.048742], [1.31535, 1.60765, 4.302364], [4.23835, 1.31535, 3.892603], [1.60765, 4.53065, 4.302364], [4.53065, 4.23835, 3.892603], [-0.292292, 0.0, 6.146225], [3.215292, 2.923, 6.146225], [0.0, 0.0, 0.0], [2.923, 2.923, 0.0], [0.0, 0.0, 4.097483], [2.923, 2.923, 4.097483], [2.923, 0.0, 2.048742], [0.0, 2.923, 2.048742], [2.923, 0.0, 6.146225], [0.0, 2.923, 6.146225]]}, "structure_after_relaxing_A": {"symbols": ["O", "O", "O", "O", "O", "O", "O", "O", "O", "O", "O", "O", "Hf", "Hf", "Hf", "Hf", "Pb", "Pb", "Pb", "Pb"], "cell": [[5.846, 0.0, 0.0], [0.0, 5.846, 0.0], [0.0, 0.0, 8.174362]], "positions": [[1.330868, 1.590722, 7.867231], [4.253868, 1.332278, 0.307131], [1.592132, 4.513722, 7.867231], [4.515132, 4.255278, 0.307131], [0.391362, 0.021608, 2.043591], [2.531638, 2.944608, 2.043591], [1.330868, 1.590722, 4.394312], [4.253868, 1.332278, 3.78005], [1.592132, 4.513722, 4.394312], [4.515132, 4.255278, 3.78005], [5.454638, -0.021608, 6.130772], [3.314362, 2.901392, 6.130772], [0.0, -0.0, 0.0], [2.923, 2.923, 0.0], [-0.0, -0.0, 4.087181], [2.923, 2.923, 4.087181], [2.987396, -0.032701, 2.043591], [-0.064396, 2.890299, 2.043591], [2.858604, 0.032701, 6.130772], [0.064396, 2.955701, 6.130772]]}}, {"material": "BaZrO₃", "is_an_ordered_model_of_an_alloy": false, "strains_along_the_cell_vectors_in_the_plane_percent": [-1.7, -1.7], "principal_strains_in_the_plane_percent": [-1.7, -1.7], "strain_along_the_growth_percent": 1.11, "mean_bonds_A": {"Zr–O": 2.094}, "mean_B_O_B_angles_degrees": {"in the plane": 168.1, "across the plane": 179.9}, "electronic_permittivity_r2scan": 4.5, "share_of_exact_exchange": 0.222, "orbitals_of_the_edges_r2scan": {"valence": {"O 2p": 0.99}, "conduction": {"O 2p": 0.009, "Zr 4d": 0.991}}, "gap_eV": {"r²SCAN": 3.816, "HSE06": 4.79, "dielectric-dependent hybrid": 5.288, "that hybrid with spin–orbit coupling": 5.262}, "structure_before_relaxing_A": {"symbols": ["O", "O", "O", "O", "O", "O", "O", "O", "O", "O", "O", "O", "Zr", "Zr", "Zr", "Zr", "Ba", "Ba", "Ba", "Ba"], "cell": [[5.846, 0.0, 0.0], [0.0, 5.846, 0.0], [0.0, 0.0, 8.49688]], "positions": [[1.31535, 1.60765, -0.21243], [4.23835, 1.31535, 0.21243], [1.60765, 4.53065, -0.21243], [4.53065, 4.23835, 0.21243], [0.292289, 0.0, 2.12422], [2.630711, 2.923, 2.12422], [1.60765, 1.31535, 4.46087], [4.53065, 1.60765, 4.03601], [1.31535, 4.23835, 4.46087], [4.23835, 4.53065, 4.03601], [-0.292289, 0.0, 6.37266], [3.215289, 2.923, 6.37266], [0.0, 0.0, 0.0], [2.923, 2.923, 0.0], [0.0, 0.0, 4.24844], [2.923, 2.923, 4.24844], [2.923, 0.0, 2.12422], [0.0, 2.923, 2.12422], [2.923, 0.0, 6.37266], [0.0, 2.923, 6.37266]]}, "structure_after_relaxing_A": {"symbols": ["O", "O", "O", "O", "O", "O", "O", "O", "O", "O", "O", "O", "Zr", "Zr", "Zr", "Zr", "Ba", "Ba", "Ba", "Ba"], "cell": [[5.846, 0.0, 0.0], [0.0, 5.846, 0.0], [0.0, -0.000882, 8.503647]], "positions": [[1.308731, 1.613371, 8.504636], [4.231731, 1.308747, -0.000988], [1.614269, 4.536371, 8.504636], [4.537269, 4.231747, -0.000988], [-0.001499, -0.00022, 2.125912], [2.924499, 2.92278, 2.125912], [1.614269, 1.308306, 4.250836], [4.537269, 1.613812, 4.252812], [1.308731, 4.231306, 4.250836], [4.231731, 4.536812, 4.252812], [5.847499, -0.000661, 6.377736], [2.921501, 2.922339, 6.377736], [0.0, -0.0, 0.0], [2.923, 2.923, -0.0], [0.0, -0.000441, 4.251824], [2.923, 2.922559, 4.251824], [2.92256, -0.00022, 2.125912], [0.00044, 2.92278, 2.125912], [2.92344, -0.000661, 6.377736], [-0.00044, 2.922339, 6.377736]]}}], "superlattice": {"thicknesses_A": {"BaZrO₃": 23.4, "PbHfO₃": 26.6}, "atoms_held": [1, 3, 6, 8, 11, 14, 17, 20, 23, 26, 29, 31, 34, 36, 39, 42, 45, 48, 51, 53, 56, 59, 63, 66, 70, 73, 76, 79, 82, 85, 89, 92, 95, 98, 102, 105, 108, 111, 115, 118], "structure_before_relaxing_A": {"symbols": ["O", "O", "O", "O", "O", "O", "O", "O", "O", "O", "O", "O", "O", "O", "O", "O", "O", "O", "O", "O", "O", "O", "O", "O", "O", "O", "O", "O", "O", "O", "O", "O", "O", "Zr", "Zr", "Zr", "Zr", "Zr", "Zr", "Zr", "Zr", "Zr", "Zr", "Zr", "Ba", "Ba", "Ba", "Ba", "Ba", "Ba", "Ba", "Ba", "Ba", "Ba", "Ba", "O", "O", "O", "O", "O", "O", "O", "O", "O", "O", "O", "O", "O", "O", "O", "O", "O", "O", "O", "O", "O", "O", "O", "O", "O", "O", "O", "O", "O", "O", "O", "O", "O", "O", "O", "O", "O", "O", "O", "Hf", "Hf", "Hf", "Hf", "Hf", "Hf", "Hf", "Hf", "Hf", "Hf", "Hf", "Hf", "Hf", "Pb", "Pb", "Pb", "Pb", "Pb", "Pb", "Pb", "Pb", "Pb", "Pb", "Pb", "Pb", "Pb"], "cell": [[5.846, 0.0, 0.0], [0.0, 5.846, 0.0], [0.0, -0.002425, 49.951706]], "positions": [[1.308731, 1.614253, 0.000989], [1.308731, 1.613371, 8.504636], [1.308731, 1.612489, 17.008283], [4.231731, 1.307865, 8.502659], [4.231731, 1.306983, 17.006306], [1.614269, 4.537253, 0.000989], [1.614269, 4.536371, 8.504636], [1.614269, 4.535489, 17.008283], [4.537269, 4.230865, 8.502659], [4.537269, 4.229983, 17.006306], [5.844501, 5.84578, 2.125912], [5.844501, 5.844898, 10.629559], [5.844501, 5.844016, 19.133206], [2.924499, 2.92278, 2.125912], [2.924499, 2.921898, 10.629559], [2.924499, 2.921016, 19.133206], [1.614269, 1.308306, 4.250836], [1.614269, 1.307424, 12.754483], [1.614269, 1.306542, 21.25813], [4.537269, 1.613812, 4.252812], [4.537269, 1.61293, 12.756459], [4.537269, 1.612048, 21.260106], [1.308731, 4.231306, 4.250836], [1.308731, 4.230424, 12.754483], [1.308731, 4.229542, 21.25813], [4.231731, 4.536812, 4.252812], [4.231731, 4.53593, 12.756459], [4.231731, 4.535048, 21.260106], [0.001499, 5.845339, 6.377736], [0.001499, 5.844457, 14.881383], [2.921501, 2.922339, 6.377736], [2.921501, 2.921457, 14.881383], [2.921501, 2.920575, 23.38503], [-0.0, -0.0, -0.0], [-0.0, 5.845118, 8.503647], [-0.0, 5.844236, 17.007294], [2.923, 2.922118, 8.503647], [2.923, 2.921236, 17.007294], [-0.0, 5.845559, 4.251824], [-0.0, 5.844677, 12.755471], [-0.0, 5.843795, 21.259118], [2.923, 2.922559, 4.251824], [2.923, 2.921677, 12.755471], [2.923, 2.920795, 21.259118], [2.92256, 5.84578, 2.125912], [2.92256, 5.844898, 10.629559], [2.92256, 5.844016, 19.133206], [0.00044, 2.92278, 2.125912], [0.00044, 2.921898, 10.629559], [0.00044, 2.921016, 19.133206], [2.92344, 5.845339, 6.377736], [2.92344, 5.844457, 14.881383], [5.84556, 2.922339, 6.377736], [5.84556, 2.921457, 14.881383], [5.84556, 2.920575, 23.38503], [1.330868, 1.588297, 25.121489], [1.330868, 1.588296, 33.295851], [1.330868, 1.588297, 41.470213], [4.253868, 1.329853, 25.735751], [4.253868, 1.329853, 33.910113], [4.253868, 1.329853, 42.084475], [4.253868, 1.332278, 0.307131], [1.592132, 4.511297, 25.121489], [1.592132, 4.511296, 33.295851], [1.592132, 4.511296, 41.470213], [4.515132, 4.252852, 25.735751], [4.515132, 4.252852, 33.910113], [4.515132, 4.252852, 42.084475], [4.515132, 4.255278, 0.307131], [0.391362, 0.019182, 27.472211], [0.391362, 0.019182, 35.646573], [0.391362, 0.019182, 43.820935], [2.531638, 2.942183, 27.472211], [2.531638, 2.942183, 35.646573], [2.531638, 2.942182, 43.820935], [1.330868, 1.588297, 29.822932], [1.330868, 1.588296, 37.997294], [1.330868, 1.588297, 46.171656], [4.253868, 1.329853, 29.20867], [4.253868, 1.329853, 37.383032], [4.253868, 1.329853, 45.557394], [1.592132, 4.511297, 29.822932], [1.592132, 4.511296, 37.997294], [1.592132, 4.511297, 46.171656], [4.515132, 4.252852, 29.20867], [4.515132, 4.252852, 37.383032], [4.515132, 4.252852, 45.557394], [5.454638, 5.821966, 23.38503], [5.454638, 5.821966, 31.559392], [5.454638, 5.821966, 39.733754], [5.454638, 5.821966, 47.908116], [3.314362, 2.898967, 31.559392], [3.314362, 2.898966, 39.733754], [3.314362, 2.898967, 47.908116], [-0.0, 5.843575, 25.42862], [-0.0, 5.843574, 33.602982], [-0.0, 5.843574, 41.777344], [2.923, 2.920575, 25.42862], [2.923, 2.920574, 33.602982], [2.923, 2.920575, 41.777344], [2.923, 2.923, -0.0], [-0.0, 5.843575, 29.515801], [-0.0, 5.843574, 37.690163], [-0.0, 5.843574, 45.864525], [2.923, 2.920574, 29.515801], [2.923, 2.920574, 37.690163], [2.923, 2.920574, 45.864525], [2.987396, 5.810874, 27.472211], [2.987396, 5.810874, 35.646573], [2.987396, 5.810874, 43.820935], [5.781604, 2.887874, 27.472211], [5.781604, 2.887874, 35.646573], [5.781604, 2.887874, 43.820935], [2.858604, 0.030275, 23.38503], [2.858604, 0.030275, 31.559392], [2.858604, 0.030275, 39.733754], [2.858604, 0.030275, 47.908116], [0.064396, 2.953275, 31.559392], [0.064396, 2.953276, 39.733754], [0.064396, 2.953276, 47.908116]]}, "structure_after_relaxing_A": {"symbols": ["O", "O", "O", "O", "O", "O", "O", "O", "O", "O", "O", "O", "O", "O", "O", "O", "O", "O", "O", "O", "O", "O", "O", "O", "O", "O", "O", "O", "O", "O", "O", "O", "O", "Zr", "Zr", "Zr", "Zr", "Zr", "Zr", "Zr", "Zr", "Zr", "Zr", "Zr", "Ba", "Ba", "Ba", "Ba", "Ba", "Ba", "Ba", "Ba", "Ba", "Ba", "Ba", "O", "O", "O", "O", "O", "O", "O", "O", "O", "O", "O", "O", "O", "O", "O", "O", "O", "O", "O", "O", "O", "O", "O", "O", "O", "O", "O", "O", "O", "O", "O", "O", "O", "O", "O", "O", "O", "O", "O", "Hf", "Hf", "Hf", "Hf", "Hf", "Hf", "Hf", "Hf", "Hf", "Hf", "Hf", "Hf", "Hf", "Pb", "Pb", "Pb", "Pb", "Pb", "Pb", "Pb", "Pb", "Pb", "Pb", "Pb", "Pb", "Pb"], "cell": [[5.846, 0.0, 0.0], [0.0, 5.846, 0.0], [0.0, -0.002425, 49.951706]], "positions": [[1.355282, 1.598127, 0.016455], [1.308731, 1.613371, 8.504636], [1.310989, 1.610653, 16.975535], [4.231731, 1.307865, 8.502659], [4.240639, 1.318286, 17.013204], [1.658327, 4.56227, 0.001108], [1.614269, 4.536371, 8.504636], [1.607602, 4.530295, 16.98863], [4.537269, 4.230865, 8.502659], [4.523189, 4.243753, 17.022778], [5.909647, 5.833293, 2.159527], [5.844501, 5.844898, 10.629559], [5.899351, 5.854827, 19.122744], [2.869144, 2.953393, 2.146767], [2.924499, 2.921898, 10.629559], [2.869538, 2.90253, 19.121807], [1.60235, 1.323405, 4.291519], [1.614269, 1.307424, 12.754483], [1.586748, 1.337578, 21.333844], [4.519426, 1.598118, 4.24448], [4.537269, 1.61293, 12.756459], [4.557398, 1.633082, 21.163742], [1.323534, 4.247333, 4.308766], [1.308731, 4.230424, 12.754483], [1.329618, 4.25097, 21.270675], [4.250249, 4.520483, 4.258284], [4.231731, 4.53593, 12.756459], [4.228483, 4.53967, 21.138707], [-0.012327, 5.852651, 6.390725], [0.001499, 5.844457, 14.881383], [2.937104, 2.920948, 6.388191], [2.921501, 2.921457, 14.881383], [3.088906, 3.108681, 23.347668], [-0.037431, 0.037533, 0.059423], [0.0, 5.845118, 8.503647], [0.00388, 5.846859, 17.001479], [2.923, 2.922118, 8.503647], [2.918206, 2.919392, 16.996977], [0.002958, 5.846418, 4.27485], [0.0, 5.844677, 12.755471], [-0.003103, 5.838695, 21.242216], [2.91866, 2.925086, 4.26971], [2.923, 2.921677, 12.755471], [2.936384, 2.891055, 21.227957], [2.913479, 5.844578, 2.154364], [2.92256, 5.844898, 10.629559], [2.92026, 5.83689, 19.125004], [-0.004176, 2.928901, 2.160089], [0.00044, 2.921898, 10.629559], [0.002673, 2.927611, 19.111158], [2.923441, 5.844244, 6.385517], [2.92344, 5.844457, 14.881383], [5.843544, 2.920937, 6.386509], [5.84556, 2.921457, 14.881383], [5.859216, 2.905868, 23.322345], [1.327398, 1.608462, 25.271518], [1.330868, 1.588296, 33.295851], [1.355185, 1.581501, 41.505733], [4.279969, 1.323852, 25.525474], [4.253868, 1.329853, 33.910113], [4.295725, 1.360542, 42.042736], [4.27066, 1.362492, 0.154469], [1.701294, 4.586554, 25.228187], [1.592132, 4.511296, 33.295851], [1.635113, 4.539272, 41.488822], [4.587142, 4.201488, 25.61838], [4.515132, 4.252852, 33.910113], [4.5636, 4.226149, 42.018929], [4.573655, 4.216301, 0.14183], [0.371403, -0.174732, 27.474399], [0.391362, 0.019182, 35.646573], [0.360944, -0.143682, 43.816784], [2.649828, 3.114718, 27.47028], [2.531638, 2.942183, 35.646573], [2.678988, 3.106862, 43.824572], [1.362697, 1.572758, 29.766242], [1.330868, 1.588296, 37.997294], [1.32351, 1.602724, 46.038451], [4.293534, 1.353424, 29.271334], [4.253868, 1.329853, 37.383032], [4.249141, 1.312739, 45.716938], [1.633198, 4.527918, 29.798174], [1.592132, 4.511296, 37.997294], [1.742051, 4.621856, 46.000802], [4.56398, 4.223949, 29.254997], [4.515132, 4.252852, 37.383032], [4.641327, 4.156833, 45.706829], [5.628843, 5.762469, 23.352972], [5.500004, 5.713181, 31.556516], [5.454638, 5.821966, 39.733754], [5.843611, 5.632964, 47.910779], [3.324319, 3.000929, 31.564046], [3.314362, 2.898966, 39.733754], [3.181427, 3.108541, 47.927665], [0.025374, 5.853064, 25.418254], [0.0, 5.843574, 33.602982], [-0.029704, 5.867474, 41.758738], [2.919607, 2.850845, 25.426177], [2.923, 2.920574, 33.602982], [2.939549, 2.896417, 41.756013], [2.909365, 2.915939, 0.056096], [-0.023967, 5.882864, 29.522891], [0.0, 5.843574, 37.690163], [-0.027905, 5.890495, 45.845555], [2.939559, 2.879013, 29.53646], [2.923, 2.920574, 37.690163], [2.878519, 2.863853, 45.868833], [2.823721, 5.59014, 27.414547], [2.987396, 5.810874, 35.646573], [2.784157, 5.610019, 43.866795], [5.761508, 3.060685, 27.481114], [5.781604, 2.887874, 35.646573], [5.712901, 3.026262, 43.81135], [2.994949, -0.254393, 23.329528], [2.824039, -0.060848, 31.545139], [2.858604, 0.030275, 39.733754], [2.643319, -0.157621, 47.935927], [0.023122, 3.060966, 31.538259], [0.064396, 2.953276, 39.733754], [-0.237604, 3.156354, 47.944268]]}}, "run_times": ["r²SCAN relaxation of a strained layer in the DFT code, 4 runs (20 atoms): 28 to 155 s each on 16 vCPUs (AMD EPYC, Intel Xeon).", "r²SCAN bands and permittivity of a strained layer in the DFT code, 2 runs (20 atoms): 68 to 154 s each on 16 vCPUs (AMD EPYC, Intel Xeon).", "r²SCAN, HSE06, dielectric-dependent hybrid and spin–orbit levels of a strained layer in the DFT code, 2 runs (20 atoms): 197 to 349 s each on 16 vCPUs (AMD EPYC, Intel Xeon).", "r²SCAN relaxation of the superlattice (120 atoms): 780 s on 16 vCPUs (Intel Xeon)."]}